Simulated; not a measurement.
{"formula": "CeB2C", "space_group": "R-3m", "property": "electron–phonon coupling and superconductivity", "method": {"name": "An attempt at harmonic phonons and their coupling to the electrons by linear response in r²SCAN, without spin–orbit coupling, and then at the isotropic Eliashberg equations, with an assumed μ* of 0.13, the conventional value (arXiv:cond-mat/9604124), which we take at the phonons' root mean square energy", "program": "dft", "known_error": "In our tests on 39 superconductors it gave 0.3 to 5.5 times the measured transition temperature, and typically 1.3 times, on 20 its λ was typically 1.5 times the value inferred from experiment, and a few metals that hardly superconduct, or don't, got transitions of up to 12 K, but no crystal in those tests has f electrons among its bands."}, "notes": ["r²SCAN treats the f electrons of Ce as ordinary band electrons, which is wrong where they are nearly localised. Their repulsion, which is left out, makes them heavier, and can break pairs or bind them without phonons, so the real heat capacity and transition may be quite different. Spin–orbit coupling is left out, which may matter with Ce.", "The remaining notes are on the crystal's structure and ground state.", "r²SCAN leaves the 4f electron of trivalent Ce at the Fermi level, which can make an insulator a metal. A partly filled 4f shell has several states in r²SCAN, and a calculation can end in one that is up to 0.1 eV per atom above the lowest.", "r²SCAN can give a metal moments that are too large, or that the real one lacks, and can choose the wrong order."], "caution": "Some of these results are doubtful; see the notes after them.", "values": {"electron_phonon_coupling_lambda": null, "superconducting_temperature_K": null}, "structure": {"cell": {"a": 6.617, "c": 11.304}, "sites": [["Ce", "3a", 0, 0, 0], ["Ce", "6c", 0, 0, 0.3126], ["B", "18g", 0.2754, 0, 0.5], ["C", "9d", 0.5, 0, 0.5]], "relaxed_in": "r²SCAN", "starting_structure": "a measured one from the Crystallography Open Database"}, "ground_state": {"method": "r²SCAN", "program": "dft", "energy_above_hull_meV_per_atom": 0, "magnetic_order": "antiferromagnetic"}, "notes_on_the_results": {"notes": ["No value is given. The ground state has moments, which a run in PBEsol didn't keep, and this calculation is of the crystal without them.", "The run's numbers follow all the same. They may be far off.", "The DFT code relaxed the crystal again in r²SCAN, where its volume is 0.4% smaller. Linear response gave its harmonic phonons and their coupling to the electrons, on a mesh that stands for a supercell 11 Å wide. The electrons' smearing of 0.4 eV, with which the phonons were calculated, can hide a weak charge-density wave. For the sums over the Fermi surface, the phonons and their coupling were interpolated onto a much denser mesh.", "Coupling: λ = 0.10, with 0.41 states per eV per atom at r²SCAN's Fermi level. The density of states is averaged over much less than 0.1 eV, and a mean over that range differs from it. The phonons that couple have a logarithmic mean of 35.0 meV and a root mean square of 49.0 meV, so λ⟨ω²⟩ = 242 meV². That product goes inversely as the mass of the atoms that move, so it weighs light atoms most, and compares the strength of scattering only between crystals of like masses. The highest phonon is 169.1 meV.", "Phonons under 41.1 meV give half of λ. By wavevector, the 42% of the zone that couples most strongly gives half. The three lowest of the 36 branches give 11%. By the atoms that move, Ce gives 0.03, B gives 0.04 and C gives 0.02.", "Transition: the isotropic Eliashberg equations give none down to 0.1 K with an assumed repulsion of μ* = 0.13, or even 0.10.", "The coupling makes the electrons 1 + λ = 1.10 times as heavy, and with that their heat capacity over the temperature is γ = 4.30 mJ/(mol K²) per formula unit. The bands alone give a plasma energy of E = 2.3 eV and a Fermi speed of v = 0.24 × 10⁶ m/s, in the mean over directions. With no isotropic transition, no gap, penetration depth or coherence length is given.", "With an eighth of the points on the mesh for the Fermi surface, λ comes out 2% higher. The density of states on the mesh for the Fermi surface is 9% below the converged one, so λ is probably about as much too low. The figure that is given for the states at the Fermi level is the converged one, and not the mesh's. There were 2 runs, in which the phonons' mesh, the k-points and the Fermi surface's mesh stood for supercells of the following widths. At 11, 34 and 90 Å, the Fermi surface wasn't well resolved, and λ was 0.10. The run at 11, 34 and 135 Å gave this result. The phonons' own mesh wasn't refined. The phonons were calculated directly at none of the wavevectors that would double the primitive cell, so an instability there could be missed.", "The remaining notes are on the crystal's structure and ground state.", "Learned potentials relaxed some other structures of this formula and put them higher, and DFT didn't calculate them, so one may still be lower."]}, "run_times": {"this_property": ["r²SCAN single point, 2 runs (12 atoms): 6 s (72 k-points) and 16 s (9×9×9 k-mesh) on 4 vCPUs (Intel Xeon 6975P-C).", "r²SCAN relaxation (12 atoms, 7×7×7 k-mesh, 5 steps): 25 s on 4 vCPUs (Intel Xeon Platinum 8375C).", "r²SCAN DFPT electron–phonon coupling with its ground state, Boltzmann resistivity and Eliashberg equations, 2 runs (12 atoms, 243 k-points, 9-point q-mesh): 2.6 h (4,608-point fine k- and q-mesh) and 5.1 h (15,552-point fine k- and q-mesh) on 60 vCPUs (Intel Xeon).", "Together these used 462 vCPU-hours."]}}